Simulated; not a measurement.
{"series": "Ions by the loss of CF3 from M(CF3)3, in the gas", "what_changes": "the central atom, M", "about": "These values are gathered from the members' own records, and the series may have further members that aren't given here. A pair of members is compared in the methods that have both. The methods disagree on it if two put it in opposite orders, each by more than any stated margin, and it's otherwise too close to tell if one is within that margin. Signs are counted likewise. A percentage is null where the mean size is within the margin. Agreement between methods doesn't show that they're right.", "quantities": [{"quantity": "the threshold at 0 K of dissociative attachment, with the electron on what is lost, in eV", "methods_and_checks": ["A threshold is the least energy that an electron has to bring for the parts at rest, with no barrier or resonance calculated, and a negative one means that the step gives out energy. Single points in PySCF, in a triple-zeta basis with diffuse functions (quadruple zeta for CCSD(T)), on ωB97X-D3(BJ) structures, with a shared spin–orbit shift and, unless the value is vertical, zero-point energy. A member may never have been made. Each ion has the lowest form that any start reached. Other isomers weren't searched for, and may lie lower. Thresholds of attachment aren't checked against measurements."], "members": [{"member": "e⁻ + B(CF3)3 → B(CF3)2 + CF3⁻", "ωB97M-V": 2.61, "PBE0-D3(BJ)": 2.61, "r²SCAN-D4": 2.5, "B2GP-PLYP-D3(BJ)": 2.56}, {"member": "e⁻ + Al(CF3)3 → Al(CF3)2 + CF3⁻", "ωB97M-V": 1.47, "PBE0-D3(BJ)": 1.47, "r²SCAN-D4": 1.39, "B2GP-PLYP-D3(BJ)": 1.46}, {"member": "e⁻ + Ga(CF3)3 → Ga(CF3)2 + CF3⁻", "ωB97M-V": 1.15, "PBE0-D3(BJ)": 1.27, "r²SCAN-D4": 1.19, "B2GP-PLYP-D3(BJ)": 1.25}, {"member": "e⁻ + In(CF3)3 → In(CF3)2 + CF3⁻", "ωB97M-V": 0.7, "PBE0-D3(BJ)": 0.78, "r²SCAN-D4": 0.67, "B2GP-PLYP-D3(BJ)": 0.72}, {"member": "e⁻ + Si(CF3)3 → Si(CF3)2 + CF3⁻", "ωB97M-V": 0.4, "PBE0-D3(BJ)": 0.88, "r²SCAN-D4": 0.95, "B2GP-PLYP-D3(BJ)": 0.62}, {"member": "e⁻ + P(CF3)3 → P(CF3)2 + CF3⁻", "ωB97M-V": 1.21, "PBE0-D3(BJ)": 1.26, "r²SCAN-D4": 1.21, "B2GP-PLYP-D3(BJ)": 1.17}, {"member": "e⁻ + As(CF3)3 → As(CF3)2 + CF3⁻", "ωB97M-V": 0.83, "PBE0-D3(BJ)": 0.97, "r²SCAN-D4": 0.96, "B2GP-PLYP-D3(BJ)": 0.87}, {"member": "e⁻ + Sb(CF3)3 → Sb(CF3)2 + CF3⁻", "ωB97M-V": 0.54, "PBE0-D3(BJ)": 0.7, "r²SCAN-D4": 0.67, "B2GP-PLYP-D3(BJ)": 0.58}], "agreement": {"margin": 0.05, "all methods": {"on_each_member's_sign": {"agree": 8, "disagree": 0}, "on_each_pair's_order": {"agree": 23, "disagree": 3, "too_close_to_tell": 2}}, "PBE0-D3(BJ) against ωB97M-V": {"on_each_member's_sign": {"agree": 8, "disagree": 0}, "on_each_pair's_order": {"agree": 25, "disagree": 2, "too_close_to_tell": 1}, "mean_difference": 0.129, "mean_absolute_difference_as_percent_of_the_mean_size": 11.6, "mean_absolute_difference_in_changes_between_members_as_percent_of_their_mean_size": 20.3}, "r²SCAN-D4 against ωB97M-V": {"on_each_member's_sign": {"agree": 8, "disagree": 0}, "on_each_pair's_order": {"agree": 23, "disagree": 2, "too_close_to_tell": 3}, "mean_difference": 0.0788, "mean_absolute_difference_as_percent_of_the_mean_size": 12.0, "mean_absolute_difference_in_changes_between_members_as_percent_of_their_mean_size": 28.2}, "B2GP-PLYP-D3(BJ) against ωB97M-V": {"on_each_member's_sign": {"agree": 8, "disagree": 0}, "on_each_pair's_order": {"agree": 26, "disagree": 1, "too_close_to_tell": 1}, "mean_difference": 0.04, "mean_absolute_difference_as_percent_of_the_mean_size": 5.8, "mean_absolute_difference_in_changes_between_members_as_percent_of_their_mean_size": 12.6}}}, {"quantity": "the threshold at 0 K of dissociative ionisation, in eV", "methods_and_checks": ["A threshold is the least energy that an electron has to bring for the parts at rest, with no barrier or resonance calculated, and a negative one means that the step gives out energy. Single points in PySCF, in a triple-zeta basis with diffuse functions (quadruple zeta for CCSD(T)), on ωB97X-D3(BJ) structures, with a shared spin–orbit shift and, unless the value is vertical, zero-point energy. A member may never have been made. Each ion has the lowest form that any start reached. Other isomers weren't searched for, and may lie lower. The check that follows covers only the members that are marked as within it. On 16 measured thresholds of dissociative ionisation (of halomethanes, three hydrides and three carbonyls), ωB97M-V is off by a mean of 0.25 eV (2.1%), which passes the limit of 3% that was set beforehand, as do its trends."], "members": [{"member": "e⁻ + B(CF3)3 → B(CF3)2⁺ (rearranged) + CF3 + 2 e⁻", "note": "B(CF3)2⁺ has 1 stretched or broken F–C bond (2.44 Å), 1 stretched or broken C–F bond (2.44 Å) and 2 new B–F contacts at a bonding distance (1.35 Å). So this value isn't comparable with an intact ion's.", "ωB97M-V": 9.94, "PBE0-D3(BJ)": 9.93, "r²SCAN-D4": 9.8, "B2GP-PLYP-D3(BJ)": 9.83}, {"member": "e⁻ + Al(CF3)3 → Al(CF3)2⁺ (rearranged) + CF3 + 2 e⁻", "note": "Al(CF3)2⁺ has 1 stretched or broken F–C bond (2.96 Å), 1 stretched or broken C–F bond (2.96 Å) and 2 new Al–F contacts at a bonding distance (1.63 Å). So this value isn't comparable with an intact ion's.", "ωB97M-V": 8.28, "PBE0-D3(BJ)": 8.41, "r²SCAN-D4": 8.15, "B2GP-PLYP-D3(BJ)": 8.06}, {"member": "e⁻ + Ga(CF3)3 → Ga(CF3)2⁺ + CF3 + 2 e⁻", "ωB97M-V": 10.96, "PBE0-D3(BJ)": 10.64, "r²SCAN-D4": 10.63, "B2GP-PLYP-D3(BJ)": 10.87}, {"member": "e⁻ + In(CF3)3 → In(CF3)2⁺ + CF3 + 2 e⁻", "ωB97M-V": 10.18, "PBE0-D3(BJ)": 9.81, "r²SCAN-D4": 9.74, "B2GP-PLYP-D3(BJ)": 10.0}, {"member": "e⁻ + Si(CF3)3 → Si(CF3)2⁺ (rearranged) + CF3 + 2 e⁻", "note": "Si(CF3)2⁺ has 1 stretched or broken C–F bond (2.85 Å) and 1 new Si–F contact at a bonding distance (1.55 Å). So this value isn't comparable with an intact ion's.", "ωB97M-V": 10.12, "PBE0-D3(BJ)": 10.01, "r²SCAN-D4": 9.88, "B2GP-PLYP-D3(BJ)": 10.03}, {"member": "e⁻ + P(CF3)3 → P(CF3)2⁺ (rearranged) + CF3 + 2 e⁻", "note": "P(CF3)2⁺ has 1 stretched or broken C–F bond (2.57 Å) and 1 new P–F contact at a bonding distance (1.56 Å). So this value isn't comparable with an intact ion's.", "ωB97M-V": 11.49, "PBE0-D3(BJ)": 11.34, "r²SCAN-D4": 11.21, "B2GP-PLYP-D3(BJ)": 11.39}, {"member": "e⁻ + As(CF3)3 → As(CF3)2⁺ (rearranged) + CF3 + 2 e⁻", "note": "As(CF3)2⁺ has 1 stretched or broken C–F bond (2.69 Å) and 1 new As–F contact at a bonding distance (1.71 Å). So this value isn't comparable with an intact ion's.", "ωB97M-V": 11.61, "PBE0-D3(BJ)": 11.49, "r²SCAN-D4": 11.39, "B2GP-PLYP-D3(BJ)": 11.48}, {"member": "e⁻ + Sb(CF3)3 → Sb(CF3)2⁺ (rearranged) + CF3 + 2 e⁻", "note": "Sb(CF3)2⁺ has 1 stretched or broken F–C bond (2.87 Å) and 1 new Sb–F contact at a bonding distance (1.88 Å). So this value isn't comparable with an intact ion's.", "ωB97M-V": 10.96, "PBE0-D3(BJ)": 10.87, "r²SCAN-D4": 10.75, "B2GP-PLYP-D3(BJ)": 10.8}], "agreement": {"margin": 0.05, "all methods": {"on_each_member's_sign": {"agree": 8, "disagree": 0}, "on_each_pair's_order": {"agree": 25, "disagree": 3}}, "PBE0-D3(BJ) against ωB97M-V": {"on_each_member's_sign": {"agree": 8, "disagree": 0}, "on_each_pair's_order": {"agree": 25, "disagree": 2, "too_close_to_tell": 1}, "mean_difference": -0.13, "mean_absolute_difference_as_percent_of_the_mean_size": 1.6, "mean_absolute_difference_in_changes_between_members_as_percent_of_their_mean_size": 15.3}, "r²SCAN-D4 against ωB97M-V": {"on_each_member's_sign": {"agree": 8, "disagree": 0}, "on_each_pair's_order": {"agree": 25, "disagree": 2, "too_close_to_tell": 1}, "mean_difference": -0.249, "mean_absolute_difference_as_percent_of_the_mean_size": 2.4, "mean_absolute_difference_in_changes_between_members_as_percent_of_their_mean_size": 9.7}, "B2GP-PLYP-D3(BJ) against ωB97M-V": {"on_each_member's_sign": {"agree": 8, "disagree": 0}, "on_each_pair's_order": {"agree": 26, "disagree": 0, "too_close_to_tell": 2}, "mean_difference": -0.135, "mean_absolute_difference_as_percent_of_the_mean_size": 1.3, "mean_absolute_difference_in_changes_between_members_as_percent_of_their_mean_size": 4.5}}}, {"quantity": "the threshold at 0 K of dissociative attachment, with the electron on what remains, in eV", "methods_and_checks": ["A threshold is the least energy that an electron has to bring for the parts at rest, with no barrier or resonance calculated, and a negative one means that the step gives out energy. Single points in PySCF, in a triple-zeta basis with diffuse functions (quadruple zeta for CCSD(T)), on ωB97X-D3(BJ) structures, with a shared spin–orbit shift and, unless the value is vertical, zero-point energy. A member may never have been made. Each ion has the lowest form that any start reached. Other isomers weren't searched for, and may lie lower. Thresholds of attachment aren't checked against measurements."], "members": [{"member": "e⁻ + B(CF3)3 → B(CF3)2⁻ + CF3", "note": "The singlet of B(CF3)2⁻ lies too close to its triplet to be sure of its spin.", "ωB97M-V": 2.34, "PBE0-D3(BJ)": 1.92, "r²SCAN-D4": 1.72, "B2GP-PLYP-D3(BJ)": 2.15}, {"member": "e⁻ + Al(CF3)3 → Al(CF3)2⁻ + CF3", "ωB97M-V": 0.61, "PBE0-D3(BJ)": 0.53, "r²SCAN-D4": 0.51, "B2GP-PLYP-D3(BJ)": 0.56}, {"member": "e⁻ + Ga(CF3)3 → Ga(CF3)2⁻ + CF3", "ωB97M-V": 0.13, "PBE0-D3(BJ)": 0.13, "r²SCAN-D4": 0.05, "B2GP-PLYP-D3(BJ)": 0.11}, {"member": "e⁻ + In(CF3)3 → In(CF3)2⁻ + CF3", "ωB97M-V": -0.42, "PBE0-D3(BJ)": -0.49, "r²SCAN-D4": -0.59, "B2GP-PLYP-D3(BJ)": -0.59}, {"member": "e⁻ + Si(CF3)3 → Si(CF3)2⁻ + CF3", "ωB97M-V": -0.04, "PBE0-D3(BJ)": -0.09, "r²SCAN-D4": -0.12, "B2GP-PLYP-D3(BJ)": -0.1}, {"member": "e⁻ + P(CF3)3 → P(CF3)2⁻ + CF3", "ωB97M-V": 0.21, "PBE0-D3(BJ)": 0.1, "r²SCAN-D4": 0.06, "B2GP-PLYP-D3(BJ)": 0.08}, {"member": "e⁻ + As(CF3)3 → As(CF3)2⁻ + CF3", "ωB97M-V": 0.07, "PBE0-D3(BJ)": 0.02, "r²SCAN-D4": -0.01, "B2GP-PLYP-D3(BJ)": -0.03}, {"member": "e⁻ + Sb(CF3)3 → Sb(CF3)2⁻ + CF3", "ωB97M-V": -0.11, "PBE0-D3(BJ)": -0.15, "r²SCAN-D4": -0.16, "B2GP-PLYP-D3(BJ)": -0.18}], "agreement": {"margin": 0.05, "all methods": {"on_each_member's_sign": {"agree": 5, "disagree": 0, "too_close_to_tell": 3}, "on_each_pair's_order": {"agree": 26, "disagree": 0, "too_close_to_tell": 2}}, "PBE0-D3(BJ) against ωB97M-V": {"on_each_member's_sign": {"agree": 6, "disagree": 0, "too_close_to_tell": 2}, "on_each_pair's_order": {"agree": 27, "disagree": 0, "too_close_to_tell": 1}, "mean_difference": -0.102, "mean_absolute_difference_as_percent_of_the_mean_size": 20.9, "mean_absolute_difference_in_changes_between_members_as_percent_of_their_mean_size": 14.3}, "r²SCAN-D4 against ωB97M-V": {"on_each_member's_sign": {"agree": 5, "disagree": 0, "too_close_to_tell": 3}, "on_each_pair's_order": {"agree": 26, "disagree": 0, "too_close_to_tell": 2}, "mean_difference": -0.166, "mean_absolute_difference_as_percent_of_the_mean_size": 33.8, "mean_absolute_difference_in_changes_between_members_as_percent_of_their_mean_size": 19.7}, "B2GP-PLYP-D3(BJ) against ωB97M-V": {"on_each_member's_sign": {"agree": 6, "disagree": 0, "too_close_to_tell": 2}, "on_each_pair's_order": {"agree": 27, "disagree": 0, "too_close_to_tell": 1}, "mean_difference": -0.0987, "mean_absolute_difference_as_percent_of_the_mean_size": 20.1, "mean_absolute_difference_in_changes_between_members_as_percent_of_their_mean_size": 8.6}}}]}